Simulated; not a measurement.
{"formula": "BaLaCuRuO6", "space_group": "I-4", "property": "Mössbauer parameters", "of": {"nucleus": "99Ru"}, "method": {"name": "r²SCAN", "program": "dft", "known_error": "In our tests its isomer shifts missed 11 measured ones by 0.06 mm/s on average, of a range of 1.9."}, "notes": ["The parameters are for atoms at rest. Velocities are for the γ ray of 89.4 keV. They are calculated without the U, on the structure and in the magnetic order that r²SCAN+U gave. The coupling is eQVzz, for the excited level's tabulated quadrupole moment Q of +231 mb (Stone, IAEA, INDC(NDS)-0833, 2021).", "The hyperfine field rests on the calculated magnetic order, leaves out its orbital and dipolar parts, which can be as large, and isn't given as a value. In our tests on two oxides, with parallel spins, it was 0.9 and 2.9 times the measured one.", "The isomer shift is against Ru metal, from the density at the nucleus by a straight line that is fitted to the measured shifts of 11 sites. Four of those are complex ions, which we calculated in salts of our own choice. We haven't compared this nucleus's calculated couplings with measured ones.", "The gradients are those of the magnetic state, whose order, uneven filling of the orbitals or slight distortion can give a site a gradient or an asymmetry that the structure's symmetry forbids.", "The gradient at Ru depends on how its open d shell is filled, which spin–orbit coupling, left out here, can change. In our tests on four salts of Fe with nearly degenerate d orbitals, the splittings were mostly 1.6 to 3 times too large.", "The remaining notes are on the crystal's structure and ground state.", "r²SCAN+U can choose the wrong magnetic order, or give one to a crystal that really has none.", "Where Cu is beyond divalent, the gap and the moments can be false: r²SCAN with a U gave both to LaCuO₃, whose films are paramagnetic metals (Wang et al., arXiv:2504.07369, 2025)."], "caution": "The crystal's structure or ground state is in some doubt; see the notes after the results.", "structure": {"cell": {"a": 5.458, "c": 8.527}, "sites": [["Ba", "2a", 0, 0, 0], ["La", "2b", 0, 0, 0.5], ["Cu", "2c", 0, 0.5, 0.25], ["Ru", "2d", 0, 0.5, 0.75], ["O", "4f", 0, 0.5, 0.5211], ["O", "8g", 0.197, 0.2011, 0.7301]], "relaxed_in": "r²SCAN+U (U = 3 eV on Cu)", "starting_structure": "a calculated one from the Alexandria database"}, "values": {"sites": {"Ru": {"isomer_shift_mm_per_s": 0.01, "quadrupole_coupling_mm_per_s": -0.42, "Vzz_1e21_V_per_m2": -5.43, "asymmetry": 0, "Vzz_axis": "along c (towards a neighbouring O)", "contact_hyperfine_field_T": null}}}, "ground_state": {"method": "r²SCAN+U", "program": "dft", "energy_above_hull_meV_per_atom": 31, "magnetic_order": "antiferromagnetic"}, "notes_on_the_results": {"notes": ["At Ru the calculation gives a contact hyperfine field of size 52.2 T.", "By Löwdin's projections, Ru's d orbitals hold 6.01 electrons, and dxy + dx²−y² − (dxz + dyz)/2 − dz² is −0.04, with z along the axis of Vzz. These counts move charge from anions to cations, so they compare only between sites with like neighbours, and to about 0.03 electron. A positive imbalance makes Vzz more positive, but uneven p orbitals, which aren't counted, often outweigh it.", "The remaining notes are on the crystal's structure and ground state.", "In rougher runs, whose k-points may differ, another magnetic order lies only 1.9 meV per Cu or Ru atom above the one that is given, and has a gap in r²SCAN+U that is about 0.5 eV wider.", "The electrons with a U may settle in several states, and this is the lowest that a search found in this cell.", "The crystal has moments on Ru, which has no U, and in our tests on such compounds the gap in r²SCAN+U was typically a third of HSE06's.", "The ground state leaves out spin–orbit coupling, which is strong on Ru, and can change or remove the moments, and with them the order and any gap."]}, "run_times": {"this_property": ["r²SCAN single point (20 atoms, 36 k-points, spin-polarised): 19 s on 4 vCPUs (AMD EPYC).", "r²SCAN single point, 2 runs (20 atoms, 150 k-points, spin-polarised): 38 to 40 s each on 16 vCPUs (AMD EPYC).", "r²SCAN single point with electric field gradients (20 atoms, 150 k-points, spin-polarised): 32 s on 16 vCPUs (AMD EPYC).", "Together these used 31 vCPU-minutes."]}}